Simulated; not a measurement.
{"formula": "PdGe", "space_group": "Pnma", "property": "relaxed structure and ground state", "method": {"name": "rev-vdW-DF2", "program": "VASP 6.6.1", "in_general": "The crystal is relaxed with density functional theory in VASP, a plane-wave PAW code, using rev-vdW-DF2, a nonlocal van der Waals functional, with spin. DFT starts from a learned potential's guess (PET-MAD or PET-OMat) where that lies near the starting structure, and from the starting structure too where the guess goes far. A few collinear magnetic orders are tried wherever a moment survives, and the relaxation keeps the starting symmetry unless such an order lowers it. All this is at 0 K, for perfectly ordered crystals, without zero-point energy, spin–orbit coupling or a Hubbard U. VASP gives the energies, forces and stresses, and our own optimiser moves the atoms and the cell, with the stress corrected for the finite cutoff."}, "values": {"volume_Å3_per_atom": 16.3, "density_g_per_cm3": 9.12, "formation_energy_eV_per_atom": -0.451, "band_gap_eV": 0.0, "magnetic_order": "none"}, "structure": {"cell": {"a": 5.811, "b": 3.577, "c": 6.275}, "sites": [["Pd", "4c", 0.0047, 0.25, 0.1904], ["Ge", "4c", 0.1869, 0.25, 0.5797]], "relaxed_in": "rev-vdW-DF2", "starting_structure": "a measured one from the Crystallography Open Database", "before_relaxation": {"space_group": "Pnma", "cell": {"a": 5.782, "b": 3.481, "c": 6.259}, "sites": [["Pd", "4c", 0.005, 0.25, 0.188], ["Ge", "4c", 0.19, 0.25, 0.575]]}}, "measured": ["Measured at an unlisted temperature: a = 5.782 Å, b = 3.481 Å and c = 6.259 Å (Zeitschrift für Metallkunde 41, 358, 1950; COD 1541126). The relaxed volume is 3.5% larger. In the measured cell, the relaxed fractional coordinates put every atom within 0.04 Å of its measured place."], "notes_on_the_results": {"notes": ["Relaxed PdGe: space group Pnma, 8 atoms in the primitive cell, 16.30 Å³ per atom, 9.12 g/cm³", "Neighbours: Pd has 6 Ge at 2.51 to 2.66 Å and 4 Pd (2 at 2.99 and 2 at 3.00 Å). Ge has 6 Pd at 2.51 to 2.66 Å and 2 Ge at 2.99 Å.", "Formation energy: −0.451 eV per atom, from fcc Pd (space group Fm-3m, ferromagnetic in rev-vdW-DF2, unlike the real metal) and Ge (space group Fd-3m).", "Magnetism: no moments. No lower state came from starting with parallel spins.", "Band gap (rev-vdW-DF2): none, so it is a metal. Its electrons could fill whole bands, but these overlap the next by at least 1.88 eV. The density of states at the Fermi level, averaged over about 0.1 eV, is 0.27 per eV per atom."]}, "run_times": {"this_calculation": ["VASP, rev-vdW-DF2 single point, 4 runs (8 atoms): from 40 s (54 k-points, spin-polarised, light settings) to 91 s (360 k-points) on 16 vCPUs, summing to 4.4 min.", "The learned potential PET-OMat, finite-difference Hessian to precondition DFT's relaxation, 2 runs (8 atoms): 10 s each on 4 vCPUs (Intel Xeon).", "VASP, rev-vdW-DF2 relaxation, 2 runs (8 atoms): 4.2 min (160 k-points, 4 steps) and 5.2 min (360 k-points, 3 steps) on 16 vCPUs (AMD EPYC).", "VASP, rev-vdW-DF2 single point with band energies (8 atoms, 320 k-points, bands at 170 k-points): 3.0 min on 16 vCPUs (Intel Xeon).", "Together these used 4.5 vCPU-hours."]}}